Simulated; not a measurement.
{"material": "amorphous SiO₂/largely crystalline HfO₂ with an oxide layer of Th, at 10.9×10¹⁴ cations/cm²", "family": "thinner and thicker dipole layers between amorphous silica and largely crystalline hafnia", "design": {"dopant": "Th", "codopant": null, "share": 50, "cations": 12}, "added_cations_1e14_per_cm2": {"Th": 10.88}, "method": "Learned potentials made this structure. NEP89 quenched the two films, and PET-MAD relaxed them, and then, with every mass set to 25 u, melted the middle of the stack at 5000 K, held it at 3200 K for 4.5 ps, cooled it to 1400 K in 9 ps and then to 100 K, and relaxed it. r²SCAN at 500 eV (PAW, Γ point, dipole correction) then relaxed it for up to 12 steps, towards 0.12 eV/Å. Atoms tagged 0 stayed where the potentials put them, and those tagged 2 moved as one body. The undoped stacks' and crystalline oxides' values were calculated beforehand in the DFT code, with the same PAW files. A threshold shift is the vacuum step of a blank, which is the same stack with a layer of HfO₂, less this stack's. The blank's layer has as many cations as this one. What HSE06 adds to the blank is taken from a blank with eight. No cell was tested for whether bonds still join the silica to the hafnia.", "check_against_measurements": "At this dose the method failed its check. With La, Al and Y, mean shifts from the blank were 0.37 V off, where predicting no shift gives 0.29, though the three came out in the measured order. From the stack with no layer, which wasn't the check's zero, they were 0.20 V off. The measured values were interpolated or scaled from other doses, and the other elements and quantities are unchecked at this one. No measured shift was compared for Th.", "limits": "There is no silicon channel, gate metal or fixed charge, and the layer was put at the interface by hand. The potentials have no explicit long-range electrostatics. PET-MAD's energies favour large dipoles more than r²SCAN's do, so it probably exaggerates differences between layers. The slab's free faces can set its gap. The melt's height is fixed by an assumed volume for each oxide, which the added thickness mostly repeats.", "note": "This is one small glass. Its step scatters from glass to glass by 0.6 to 1.2 V, depending on the layer, so only the mean of many is a prediction. A state's shares are as the DFT code divides it among the atoms, and another division would give other shares.", "zero_of_the_shifts": "The blank only adds HfO₂ to HfO₂, which should shift nothing, yet its vacuum step lies 0.41 ± 0.05 V from that of the stack with no layer, for an unknown cause. So the zero of these shifts is unsure by about that much, and those from the blank were mostly more negative than the measured ones.", "threshold_shift_of_all_cells_V": {"mean": -0.515, "standard_error": 0.069, "cells": 127, "mean_from_the_stack_with_no_layer": -0.105}, "r2SCAN": {"vacuum_step_hafnia_less_silica_eV": -1.753, "slab_gap_eV": 4.453, "highest_filled_state_shares": {"Si": 0.01, "O": 0.92, "Hf": 0.0, "Th": 0.06}, "lowest_empty_state_shares": {"Si": 0.0, "O": 0.41, "Hf": 0.56, "Th": 0.04}, "threshold_shift_V": -0.183, "largest_force_left_eV_per_angstrom": 0.092, "dopants": {"Th": {"effective_coordination_number": 6.26, "oxygen_bond_angstrom": 2.371, "share_of_its_oxygens_on_Si": 0.45, "share_of_its_oxygens_on_Hf": 0.38}}, "Si_O_Si_bridges": 39, "oxygens_on_one_Si": 18, "O_O_bonds": 0}, "structure_from_the_learned_potentials": {"cell_angstrom": [10.5, 10.5, 31.0], "elements": "Si O Si Si Si O O Si O O Si O O O O O Si O Si O O O O Si O Si Si O O O O Si O O O Si Si Si O O O Si Si Si Si O Si O O O O O O Si O O Si O O O O O O O O O Si O O Si O O Hf Hf O O O O Hf O Hf O O O O O O O Hf O O O O Hf Hf O O O Hf Hf O O Hf Hf O O O Hf O O O O O O O Hf Hf O Hf O O O O O O O O Hf O Hf O Hf Hf O O Hf O Hf O Hf O Hf Hf O Th O O O Th O O Th O Th O Th O O O O O Th O Th O Th Th Th O O Th O O O Th O O O O O", "tags": "000101000001100001110101011000110100001110110110101011000011010011101011212221211122111211212222122122212211221122212211112211121211211221221111111111111111111111111111111111111111", "positions_angstrom": [[4.517, 4.554, 6.059], [3.075, 4.313, 6.753], [4.161, 9.939, 6.076], [6.629, 7.031, 10.694], [8.043, 7.101, 6.142], [4.111, 0.687, 10.136], [4.951, 3.144, 5.403], [3.866, 0.668, 8.557], [1.1, 3.578, 8.419], [8.564, 9.489, 8.508], [5.426, 1.963, 6.42], [8.899, 9.245, 11.117], [7.217, 0.562, 10.356], [9.339, 2.092, 8.147], [1.422, 2.11, 6.312], [8.844, 5.83, 5.545], [1.598, 0.598, 6.893], [8.15, 6.762, 11.264], [7.123, 1.509, 11.702], [0.292, 7.638, 11.873], [9.036, 8.365, 6.204], [3.229, 7.25, 11.367], [6.899, 2.22, 6.985], [9.434, 4.352, 16.133], [2.257, 0.732, 8.371], [5.046, 3.41, 12.188], [9.709, 8.732, 14.576], [7.51, 6.721, 7.64], [4.508, 1.939, 7.774], [8.569, 0.456, 6.251], [5.594, 6.19, 15.401], [3.509, 0.677, 11.63], [5.689, 4.797, 7.166], [3.973, 2.12, 12.368], [2.621, 10.382, 5.857], [6.006, 6.187, 7.938], [9.541, 4.578, 6.261], [8.461, 1.982, 6.766], [5.744, 3.987, 13.536], [5.968, 6.073, 9.559], [0.466, 3.053, 12.505], [9.264, 9.726, 7.04], [4.146, 6.187, 12.092], [3.921, 6.155, 15.249], [1.624, 3.633, 6.866], [5.761, 6.672, 12.068], [7.835, 9.629, 9.959], [5.227, 0.574, 5.605], [1.926, 0.4, 11.906], [0.638, 4.596, 6.002], [4.15, 4.643, 11.597], [5.017, 7.252, 7.218], [0.272, 2.068, 18.369], [9.225, 7.87, 11.893], [9.304, 4.631, 7.895], [4.519, 5.859, 5.068], [5.155, 7.275, 5.591], [0.322, 10.137, 7.085], [8.658, 1.969, 12.015], [6.619, 8.53, 10.096], [6.736, 7.377, 5.207], [5.362, 9.99, 16.266], [4.384, 8.617, 5.17], [4.37, 9.854, 7.716], [9.982, 10.08, 13.729], [9.679, 3.701, 10.303], [9.541, 3.331, 11.862], [8.979, 3.137, 5.744], [3.502, 4.767, 15.957], [10.008, 3.449, 8.78], [6.216, 2.812, 11.222], [7.824, 4.0, 15.791], [3.763, 2.869, 24.412], [2.005, 6.364, 21.831], [9.006, 1.458, 23.926], [3.765, 1.496, 25.886], [2.016, 3.987, 24.109], [0.103, 9.213, 18.384], [0.264, 2.872, 24.407], [7.245, 2.555, 22.346], [5.496, 1.139, 21.869], [8.748, 2.472, 20.269], [5.511, 1.458, 23.926], [3.761, 6.756, 25.857], [3.618, 8.593, 18.488], [2.654, 2.143, 14.9], [0.247, 0.05, 22.009], [2.018, 9.243, 24.098], [5.537, 6.415, 21.763], [8.742, 5.105, 20.184], [7.263, 4.317, 25.93], [2.017, 7.631, 20.234], [3.76, 4.314, 25.932], [0.266, 8.126, 24.378], [5.511, 5.465, 25.496], [9.012, 3.984, 24.115], [9.062, 10.355, 20.166], [3.769, 9.552, 25.916], [9.016, 0.202, 25.503], [0.271, 9.14, 20.517], [5.511, 3.984, 24.12], [0.265, 4.317, 25.924], [7.266, 8.123, 24.382], [3.871, 3.728, 20.436], [0.262, 6.756, 25.85], [5.509, 6.712, 23.904], [9.827, 4.681, 17.701], [9.011, 6.439, 21.764], [5.52, 9.241, 24.101], [2.015, 6.716, 23.9], [3.845, 2.599, 22.231], [7.255, 5.3, 22.201], [7.26, 1.498, 25.887], [0.268, 9.554, 25.916], [0.265, 1.498, 25.877], [9.028, 1.204, 21.83], [3.767, 8.124, 24.379], [7.26, 6.757, 25.858], [7.248, 3.839, 20.788], [3.78, 7.821, 22.207], [2.298, 5.089, 19.712], [4.096, 3.214, 18.364], [9.007, 6.713, 23.9], [7.27, 9.553, 25.921], [0.31, 5.328, 21.74], [3.766, 0.052, 22.068], [2.036, 10.205, 20.289], [2.015, 5.465, 25.488], [2.19, 2.514, 20.282], [7.261, 2.87, 24.413], [0.229, 2.547, 22.167], [7.279, 9.091, 20.478], [9.013, 5.464, 25.49], [0.003, 3.257, 15.588], [7.302, 7.822, 22.17], [5.518, 0.202, 25.505], [2.019, 1.46, 23.924], [2.748, 6.661, 18.489], [9.016, 9.242, 24.098], [2.019, 0.202, 25.502], [0.26, 7.84, 22.192], [2.001, 1.202, 21.801], [3.739, 9.083, 20.593], [5.581, 7.773, 20.221], [2.099, 8.588, 12.823], [5.632, 4.939, 20.234], [3.065, 0.742, 17.392], [7.252, 0.04, 21.935], [9.359, 7.092, 17.654], [3.582, 6.371, 13.658], [5.41, 10.284, 20.158], [7.484, 5.538, 13.964], [8.763, 4.483, 12.684], [0.151, 3.737, 19.923], [7.355, 1.812, 17.857], [5.318, 1.04, 18.095], [9.356, 5.879, 15.479], [5.207, 2.31, 16.142], [4.154, 9.971, 12.498], [4.594, 6.05, 18.041], [2.616, 10.025, 14.609], [9.209, 0.539, 17.812], [1.15, 6.948, 17.45], [5.683, 7.962, 17.365], [5.622, 2.412, 20.29], [2.081, 2.664, 16.929], [1.897, 9.333, 16.647], [4.692, 0.803, 14.498], [7.311, 9.276, 18.404], [0.719, 8.139, 14.795], [0.752, 1.42, 13.91], [9.037, 7.763, 20.163], [8.746, 7.816, 13.511], [6.46, 0.916, 13.043], [5.721, 4.333, 17.015], [8.978, 8.829, 16.031], [3.464, 7.493, 16.045], [7.255, 6.345, 17.542], [3.734, 5.294, 21.868], [0.516, 0.598, 16.209]]}, "structure_after_r2SCAN": {"cell_angstrom": [10.5, 10.5, 31.0], "elements": "Si O Si Si Si O O Si O O Si O O O O O Si O Si O O O O Si O Si Si O O O O Si O O O Si Si Si O O O Si Si Si Si O Si O O O O O O Si O O Si O O O O O O O O O Si O O Si O O Hf Hf O O O O Hf O Hf O O O O O O O Hf O O O O Hf Hf O O O Hf Hf O O Hf Hf O O O Hf O O O O O O O Hf Hf O Hf O O O O O O O O Hf O Hf O Hf Hf O O Hf O Hf O Hf O Hf Hf O Th O O O Th O O Th O Th O Th O O O O O Th O Th O Th Th Th O O Th O O O Th O O O O O", "tags": "000101000001100001110101011000110100001110110110101011000011010011101011212221211122111211212222122122212211221122212211112211121211211221221111111111111111111111111111111111111111", "positions_angstrom": [[4.517, 4.554, 6.059], [3.075, 4.313, 6.753], [4.161, 9.939, 6.076], [6.833, 6.84, 10.702], [8.043, 7.101, 6.142], [4.196, 0.702, 10.111], [4.951, 3.144, 5.403], [3.866, 0.668, 8.557], [1.1, 3.578, 8.419], [8.564, 9.489, 8.508], [5.426, 1.963, 6.42], [9.227, 8.937, 11.029], [7.57, 0.388, 10.529], [9.339, 2.092, 8.147], [1.422, 2.11, 6.312], [8.844, 5.83, 5.545], [1.598, 0.598, 6.893], [8.39, 6.488, 11.087], [7.557, 1.253, 11.903], [0.578, 7.236, 11.693], [9.036, 8.365, 6.204], [3.56, 6.859, 11.322], [6.899, 2.22, 6.985], [9.853, 3.882, 16.065], [2.257, 0.732, 8.371], [5.445, 3.108, 12.399], [10.106, 8.284, 14.459], [7.51, 6.721, 7.64], [4.508, 1.939, 7.774], [8.569, 0.456, 6.251], [5.878, 5.849, 15.349], [3.8, 0.495, 11.65], [5.689, 4.797, 7.166], [4.417, 1.796, 12.503], [2.621, 10.382, 5.857], [6.006, 6.187, 7.938], [9.541, 4.578, 6.261], [8.461, 1.982, 6.766], [6.086, 3.701, 13.762], [6.029, 6.009, 9.555], [0.854, 2.897, 12.364], [9.264, 9.726, 7.04], [4.48, 5.851, 12.118], [4.223, 5.664, 15.208], [1.624, 3.633, 6.866], [6.066, 6.416, 12.119], [8.049, 9.442, 10.038], [5.227, 0.574, 5.605], [2.231, 0.197, 11.998], [0.638, 4.596, 6.002], [4.568, 4.294, 11.7], [5.017, 7.252, 7.218], [0.756, 1.588, 18.222], [9.521, 7.511, 11.741], [9.304, 4.631, 7.895], [4.519, 5.859, 5.068], [5.155, 7.275, 5.591], [0.322, 10.137, 7.085], [9.111, 1.737, 12.197], [6.812, 8.387, 10.236], [6.736, 7.377, 5.207], [5.869, 9.388, 16.277], [4.384, 8.617, 5.17], [4.37, 9.854, 7.716], [10.414, 9.611, 13.577], [9.713, 3.568, 10.321], [9.875, 3.176, 11.864], [8.979, 3.137, 5.744], [3.866, 4.195, 15.79], [10.008, 3.449, 8.78], [6.682, 2.581, 11.488], [8.27, 3.498, 15.704], [4.256, 2.22, 24.339], [2.47, 5.762, 21.766], [9.5, 0.81, 23.853], [4.258, 0.848, 25.813], [2.509, 3.338, 24.036], [0.568, 8.74, 18.323], [0.758, 2.224, 24.334], [7.734, 1.934, 22.264], [5.982, 0.518, 21.786], [9.236, 1.843, 20.163], [6.005, 0.81, 23.853], [4.254, 6.108, 25.784], [4.064, 8.003, 18.456], [2.889, 1.397, 14.73], [0.73, -0.574, 21.942], [2.511, 8.595, 24.025], [6.011, 5.769, 21.682], [9.207, 4.495, 20.111], [7.757, 3.669, 25.857], [2.499, 7.012, 20.17], [4.253, 3.666, 25.859], [0.76, 7.478, 24.305], [6.005, 4.816, 25.422], [9.505, 3.335, 24.042], [9.523, 9.735, 20.126], [4.263, 8.904, 25.843], [9.51, -0.446, 25.43], [0.762, 8.539, 20.444], [6.005, 3.336, 24.047], [0.759, 3.668, 25.852], [7.76, 7.475, 24.309], [4.324, 3.118, 20.324], [0.756, 6.108, 25.777], [6.002, 6.063, 23.831], [10.234, 4.16, 17.632], [9.495, 5.801, 21.694], [6.014, 8.593, 24.028], [2.509, 6.068, 23.826], [4.334, 1.979, 22.16], [7.736, 4.66, 22.131], [7.754, 0.85, 25.814], [0.761, 8.906, 25.843], [0.759, 0.849, 25.804], [9.511, 0.587, 21.748], [4.261, 7.476, 24.306], [7.754, 6.108, 25.785], [7.718, 3.213, 20.695], [4.265, 7.186, 22.15], [2.727, 4.439, 19.533], [4.562, 2.6, 18.266], [9.501, 6.065, 23.827], [7.763, 8.905, 25.848], [0.793, 4.707, 21.658], [4.267, -0.574, 21.999], [2.533, 9.592, 20.247], [2.508, 4.816, 25.415], [2.659, 1.898, 20.225], [7.754, 2.222, 24.34], [0.706, 1.923, 22.099], [7.777, 8.465, 20.431], [9.506, 4.816, 25.418], [0.415, 2.806, 15.463], [7.802, 7.187, 22.099], [6.012, -0.446, 25.432], [2.513, 0.812, 23.851], [3.158, 6.072, 18.365], [9.509, 8.593, 24.026], [2.512, -0.446, 25.429], [0.759, 7.22, 22.138], [2.491, 0.584, 21.729], [4.227, 8.453, 20.538], [6.064, 7.137, 20.165], [2.383, 8.241, 12.656], [6.107, 4.317, 20.185], [3.468, 0.13, 17.251], [7.731, -0.584, 21.887], [9.717, 6.578, 17.639], [3.859, 6.024, 13.656], [5.918, 9.646, 20.072], [7.871, 5.292, 14.063], [9.11, 4.295, 12.719], [0.627, 3.155, 19.843], [7.715, 1.188, 17.733], [5.675, 0.448, 18.037], [9.806, 5.412, 15.43], [5.456, 1.7, 16.033], [4.49, 9.686, 12.288], [5.019, 5.388, 17.978], [3.319, 9.102, 14.569], [9.662, 0.024, 17.752], [1.465, 6.421, 17.485], [6.091, 7.354, 17.384], [6.079, 1.789, 20.208], [2.549, 2.078, 16.75], [2.26, 8.767, 16.53], [5.079, 0.112, 14.448], [7.897, 8.493, 18.354], [1.1, 7.65, 14.622], [0.876, 1.153, 13.741], [9.566, 7.14, 20.115], [9.088, 7.433, 13.388], [6.956, 0.527, 13.196], [6.096, 3.712, 16.767], [9.401, 8.329, 15.922], [3.689, 6.813, 16.217], [7.67, 5.754, 17.281], [4.178, 4.675, 21.747], [0.841, 0.037, 16.074]]}, "run_times": ["melt and quench of 2 cells with the learned potential PET-MAD, 64 runs (180 atoms): 2,198 to 5,347 s each on 4 vCPUs (AMD EPYC, Intel Xeon).", "r²SCAN relaxation, 127 runs (180 atoms): 214 to 1,680 s each on 16 vCPUs (AMD EPYC, Intel Xeon).", "HSE06 single point, 4 runs (180 atoms): 546 to 1,137 s each on 16 vCPUs (AMD EPYC, Intel Xeon)."]}